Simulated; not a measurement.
{"formula": "La2(HPO3)3", "space_group": "Pnma", "property": "effective masses", "method": {"name": "r²SCAN without spin–orbit coupling or phonons, as the bare bands' conductivity masses, averaged over each edge's carriers at 300 K", "program": "The DFT code and BoltzTraP2 26.3.1"}, "notes": ["A carrier's mass is the harmonic mean over directions.", "The distance to the next band is the least at one k-point, among the states within 0.1 eV of the edge.", "A density-of-states mass gives the effective density of states at 300 K, and can lie under the conductivity mass where a band isn't parabolic.", "Values are capped at 50 mₑ. A heavier mass is only rough, and the interpolation's noise can make it far too light.", "Coordinates of k are in the reciprocal axes of the conventional cell.", "The remaining notes are on the crystal's structure and ground state.", "The gap in r²SCAN is typically 20 to 30% too narrow, by our tests."], "caution": "Some of these results are doubtful; see the notes after them.", "values": {"electron_mass_mₑ": "over 50", "electron_masses_by_direction_mₑ": {"along c": 47, "along a": "over 50", "along b": "over 50"}, "electron_density_of_states_mass_mₑ": 38, "effective_density_of_conduction_states_at_300_K_per_cm3": 6e+21, "conduction_bottom_at": "zone-boundary point k = (0.5, 0, 0)", "distance_to_the_next_conduction_band_eV": 0.0, "hole_mass_mₑ": 5.1, "hole_masses_by_direction_mₑ": {"along b": 2.7, "along a": 7.3, "along c": 13}, "hole_density_of_states_mass_mₑ": 7.9, "effective_density_of_valence_states_at_300_K_per_cm3": 5.5e+20, "valence_top_at": "near k = (0, 0, 0.33)", "distance_to_the_next_valence_band_eV": 0.0}, "structure": {"cell": {"a": 8.31, "b": 14.621, "c": 7.071}, "sites": [["La", "8d", 0.1999, 0.0731, 0.1513], ["H", "4c", 0.3787, 0.25, 0.5584], ["H", "8d", 0.1075, 0.1854, 0.732], ["P", "4c", 0.4662, 0.25, 0.3882], ["P", "8d", 0.0495, 0.1023, 0.6639], ["O", "4c", 0.1468, 0.25, 0.0709], ["O", "8d", 0.0667, 0.0316, 0.8266], ["O", "8d", 0.0733, 0.6606, 0.7872], ["O", "8d", 0.1253, 0.6128, 0.3888], ["O", "8d", 0.1622, 0.0716, 0.5042]], "relaxed_in": "r²SCAN", "starting_structure": "a measured one from the Crystallography Open Database"}, "ground_state": {"method": "r²SCAN", "program": "dft", "energy_above_hull_meV_per_atom": 38, "magnetic_order": "none"}, "notes_on_the_results": {"notes": ["Electrons, whose edge lies at the zone-boundary point k = (0.5, 0, 0): 46.6 mₑ along c, 90 along a and 180 along b, with a harmonic mean of 79. Their density-of-states mass, with all bands and valleys, is 38.4 mₑ. Four bands meet at the edge, to within 5 meV.", "HSE06 puts the conduction bottom at Γ, so the electrons' masses may differ from these.", "A check of the slopes at some points suggests that the interpolation makes the electrons about 14% too heavy."], "on_the_method": {"known_error": "We have no test on bands as narrow as its electrons' and holes', whose masses depend strongly on the functional, and whose real carriers often hop as small polarons."}}, "run_times": {"this_property": ["r²SCAN single point with band energies, 8 runs (68 atoms, 12 k-points): from 13 s (bands at 2 k-points) to 1.7 min (bands at 230 k-points) on 16 vCPUs (AMD EPYC), summing to 9.2 min.", "BoltzTraP2, band interpolation and Boltzmann transport (68 atoms, 70 bands, 337 irreducible k-points): 9 s on 4 vCPUs (AMD EPYC).", "Together these used 2.5 vCPU-hours."]}}